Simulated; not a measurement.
{"material": "amorphous B₀.₈Al₀.₂O₁.₅ on Si", "family": "amorphous insulators on silicon, germanium and other cubic channels", "design": {"channel": "Si", "host": "B", "guest": "Al", "share": 0.2, "nitrogen": 0}, "what": "one cell of amorphous B₀.₈Al₀.₂O₁.₅", "formula": "Al10B40O75", "method": "Quenched from the melt with the learned potential PET-MAD, which also gave the vibrations, and relaxed with its cell in r²SCAN (our DFT code). The gap with vibrations is from one snapshot, so its difference from the gap at rest is noisy. A gap is at Γ. It passes over one filled level for every 20 anions, and up to as many empty ones that are spread over fewer than ten atoms. The optical permittivity is from r²SCAN in VASP.", "check_against_measurements": {"summary": "This method failed its check, against internal photoemission from one group on 12 channels and photoemission from seven groups on silicon. Between channels, a change in the insulator's conduction edge over the channel's valence edge was 0.68 eV off (root mean square), where 0.5 was allowed and predicting no change gives 0.70. A change of insulator was 0.69 eV off for electrons, against 0.64, and 0.87 for holes, against 0.92. Without silica, both were about twice as far off as predicting no change. Against internal photoemission, the conduction edges of insulators other than silica lay 0.5 eV too low on silicon, on average, and 0.5 eV too high on germanium. Barriers for holes were 0.7 eV too high on average, and Al₂O₃'s and HfO₂'s on silicon 0.9 to 2.3 eV too high. Nine of the alloy channels weren't compared, SiGe among them. The channel's gap, which the barrier for electrons subtracts, is unchecked, as are the density, the permittivity and the bonds.", "properties": {}}, "caveats": ["By our own rule, a cell is partly crystallised if its cations' strongest Bragg peak is over half a perfect crystal's. Glassy ones have 0.15 to 0.4 of it, and some lie between.", "The hybrid's gaps of these glasses can miss those of real films by about 2 eV either way. Silica's is 9.9 eV against a measured 8.9 (Afanas'ev and Stesmans, 2000)."], "quench_ps": 14.4, "partly_crystallised": false, "density_g_cm3": 1.672, "optical_permittivity_zz": 2.013, "gap_ev": {"r2scan": 5.577, "hse06": 6.653, "dielectric_dependent_pbe0": 9.879, "dielectric_dependent_pbe0_with_vibrations": 9.342}, "cations": {"Al": {"anions_around": 4.1, "median_bond_angstrom": 1.75}, "B": {"anions_around": 3.0, "median_bond_angstrom": 1.363}}, "largest_force_left_ev_angstrom": 0.236, "structure_from_learned_potential": {"lattice_angstrom": [[12.281, 0.0, 0.0], [0.0, 12.281, 0.0], [0.0, 0.0, 12.281]], "sites_fractional": [["Al", 0.2799, 0.3398, 0.9825], ["O", 0.4661, 0.5418, 0.7766], ["O", 0.3235, 0.5211, 0.5271], ["O", 0.4144, 0.0378, 0.5884], ["B", 0.2285, 0.5774, 0.958], ["O", 0.5479, 0.5618, 0.2472], ["O", 0.6678, 0.494, 0.3707], ["Al", 0.5382, 0.4418, 0.0212], ["O", 0.0216, 0.3682, 0.4076], ["B", 0.909, 0.8048, 0.8205], ["B", 0.5943, 0.7854, 0.8726], ["O", 0.101, 0.0724, 0.7442], ["O", 0.3478, 0.7373, 0.8029], ["Al", 0.458, 0.6823, 0.7432], ["O", 0.989, 0.2871, 0.6287], ["B", 0.1788, 0.2499, 0.1092], ["O", 0.571, 0.3393, 0.1193], ["O", 0.5556, 0.9529, 0.4935], ["O", 0.8432, 0.8517, 0.4534], ["O", 0.7066, 0.0365, 0.5797], ["O", 0.9511, 0.3036, 0.0565], ["B", 0.6175, 0.3066, 0.2032], ["O", 0.9191, 0.0864, 0.1228], ["B", 0.3129, 0.8475, 0.1298], ["O", 0.4871, 0.5494, 0.4313], ["B", 0.9097, 0.8708, 0.6777], ["O", 0.5138, 0.8594, 0.9094], ["O", 0.013, 0.0431, 0.9567], ["B", 0.1068, 0.4338, 0.4216], ["O", 0.5448, 0.8016, 0.0907], ["Al", 0.0774, 0.9798, 0.8479], ["B", 0.7772, 0.8892, 0.3718], ["O", 0.4115, 0.7607, 0.4294], ["Al", 0.1098, 0.3559, 0.6286], ["B", 0.121, 0.0763, 0.6374], ["O", 0.2086, 0.7445, 0.3159], ["B", 0.8162, 0.0515, 0.6023], ["B", 0.7601, 0.456, 0.9401], ["O", 0.4478, 0.6585, 0.5913], ["O", 0.9487, 0.7664, 0.1093], ["B", 0.9648, 0.1853, 0.5978], ["B", 0.0259, 0.3207, 0.9813], ["B", 0.4816, 0.4544, 0.7183], ["O", 0.8306, 0.3566, 0.4315], ["O", 0.1137, 0.2084, 0.1821], ["B", 0.4694, 0.9479, 0.5622], ["O", 0.0886, 0.6687, 0.194], ["B", 0.9401, 0.022, 0.037], ["O", 0.2213, 0.0438, 0.5931], ["B", 0.4605, 0.5906, 0.1773], ["O", 0.4953, 0.4616, 0.6027], ["O", 0.2445, 0.477, 0.9599], ["O", 0.9861, 0.8807, 0.7783], ["O", 0.9106, 0.7625, 0.9215], ["B", 0.9124, 0.82, 0.0179], ["O", 0.4339, 0.3691, 0.9514], ["B", 0.7462, 0.7408, 0.2372], ["O", 0.5817, 0.3247, 0.4936], ["Al", 0.3561, 0.7594, 0.304], ["O", 0.1896, 0.3823, 0.4947], ["O", 0.1434, 0.7078, 0.5453], ["O", 0.857, 0.1537, 0.5928], ["B", 0.431, 0.7584, 0.5346], ["O", 0.1371, 0.2889, 0.0005], ["Al", 0.1168, 0.6726, 0.41], ["O", 0.93, 0.5777, 0.1593], ["B", 0.4893, 0.3649, 0.529], ["B", 0.4345, 0.5541, 0.5341], ["O", 0.2142, 0.2872, 0.6909], ["O", 0.0379, 0.6704, 0.7065], ["O", 0.8217, 0.5141, 0.0157], ["O", 0.6581, 0.2754, 0.2915], ["O", 0.9767, 0.8053, 0.583], ["O", 0.713, 0.9758, 0.3941], ["O", 0.2063, 0.6765, 0.9587], ["O", 0.3201, 0.2746, 0.8508], ["O", 0.9134, 0.2655, 0.2832], ["O", 0.1863, 0.9027, 0.885], ["O", 0.9896, 0.7374, 0.3979], ["O", 0.4384, 0.8462, 0.6008], ["O", 0.0963, 0.4904, 0.6643], ["B", 0.6596, 0.9904, 0.4919], ["B", 0.987, 0.6713, 0.1475], ["O", 0.3836, 0.3395, 0.5011], ["B", 0.0302, 0.5578, 0.7186], ["B", 0.7349, 0.5472, 0.2881], ["B", 0.2807, 0.2278, 0.7488], ["O", 0.7675, 0.488, 0.2021], ["O", 0.3793, 0.6515, 0.2159], ["O", 0.8191, 0.4064, 0.8609], ["B", 0.3187, 0.0687, 0.6357], ["B", 0.56, 0.5388, 0.3534], ["O", 0.2067, 0.8101, 0.13], ["O", 0.3626, 0.8442, 0.0249], ["O", 0.6514, 0.4522, 0.9434], ["O", 0.5836, 0.7382, 0.7767], ["O", 0.8394, 0.7956, 0.7346], ["O", 0.1235, 0.5343, 0.3871], ["O", 0.7155, 0.7193, 0.1323], ["O", 0.3327, 0.1351, 0.7253], ["O", 0.9468, 0.5248, 0.7843], ["Al", 0.9704, 0.2103, 0.1661], ["B", 0.2994, 0.4158, 0.5073], ["O", 0.2871, 0.2745, 0.1078], ["O", 0.0132, 0.3761, 0.8848], ["B", 0.6459, 0.7621, 0.0574], ["O", 0.7532, 0.6539, 0.309], ["B", 0.8389, 0.5281, 0.1214], ["O", 0.0466, 0.1147, 0.564], ["B", 0.9203, 0.329, 0.3708], ["B", 0.0617, 0.7246, 0.6137], ["B", 0.9266, 0.4336, 0.8437], ["Al", 0.2695, 0.7969, 0.899], ["O", 0.4751, 0.3485, 0.7562], ["O", 0.8797, 0.9238, 0.027], ["O", 0.6711, 0.7555, 0.95], ["O", 0.4685, 0.5511, 0.0755], ["O", 0.3672, 0.8733, 0.2193], ["Al", 0.6946, 0.3486, 0.4111], ["O", 0.767, 0.8424, 0.271], ["B", 0.1658, 0.7449, 0.2096], ["O", 0.8795, 0.9693, 0.6371], ["B", 0.9369, 0.7969, 0.471], ["B", 0.42, 0.3298, 0.8499], ["B", 0.4771, 0.8395, 0.0107]]}, "structure_after_r2scan": {"lattice_angstrom": [[12.216, 0.636, -0.296], [0.636, 12.528, -0.352], [-0.296, -0.352, 12.391]], "sites_fractional": [["Al", 0.2856, 0.3643, 0.9578], ["O", 0.4793, 0.528, 0.7709], ["O", 0.3543, 0.5184, 0.4908], ["O", 0.3951, 0.0251, 0.6112], ["B", 0.2099, 0.5996, 0.9484], ["O", 0.548, 0.5058, 0.2597], ["O", 0.7006, 0.4779, 0.3732], ["Al", 0.5414, 0.4241, 0.0158], ["O", 0.0564, 0.3668, 0.4505], ["B", 0.8932, 0.8535, 0.8129], ["B", 0.5784, 0.7721, 0.8882], ["O", 0.0779, 0.0855, 0.7468], ["O", 0.3417, 0.7112, 0.8198], ["Al", 0.4546, 0.666, 0.7516], ["O", 0.9389, 0.308, 0.6405], ["B", 0.2137, 0.2595, 0.0762], ["O", 0.5882, 0.315, 0.0998], ["O", 0.5595, 0.9209, 0.5736], ["O", 0.817, 0.8382, 0.4669], ["O", 0.6975, 0.041, 0.5941], ["O", 0.975, 0.3093, 0.0457], ["B", 0.6386, 0.2958, 0.1879], ["O", 0.9643, 0.1009, 0.1351], ["B", 0.2998, 0.8279, 0.1454], ["O", 0.5351, 0.5622, 0.4496], ["B", 0.9092, 0.8887, 0.666], ["O", 0.4891, 0.8429, 0.9275], ["O", 0.0051, 0.0397, 0.9542], ["B", 0.1416, 0.4294, 0.4172], ["O", 0.5316, 0.781, 0.1031], ["Al", 0.0741, 0.9898, 0.8415], ["B", 0.7365, 0.8706, 0.3924], ["O", 0.4009, 0.7572, 0.448], ["Al", 0.0528, 0.3641, 0.6027], ["B", 0.0974, 0.0928, 0.6424], ["O", 0.1993, 0.7327, 0.3245], ["B", 0.8057, 0.0628, 0.603], ["B", 0.7601, 0.4664, 0.9427], ["O", 0.4438, 0.6496, 0.6005], ["O", 0.9268, 0.7342, 0.0608], ["B", 0.9287, 0.2057, 0.6074], ["B", 0.0372, 0.335, 0.9689], ["B", 0.4955, 0.4435, 0.7051], ["O", 0.8734, 0.3211, 0.4186], ["O", 0.1636, 0.2056, 0.1423], ["B", 0.4544, 0.9291, 0.6038], ["O", 0.0643, 0.6897, 0.2016], ["B", 0.9742, 0.024, 0.0545], ["O", 0.1984, 0.051, 0.6002], ["B", 0.4593, 0.5541, 0.1944], ["O", 0.5189, 0.4533, 0.5955], ["O", 0.238, 0.5016, 0.9569], ["O", 0.9846, 0.8956, 0.7699], ["O", 0.8786, 0.8366, 0.9153], ["B", 0.9231, 0.8341, 0.0191], ["O", 0.4385, 0.371, 0.9255], ["B", 0.7287, 0.7254, 0.2512], ["O", 0.6339, 0.3232, 0.4906], ["Al", 0.3484, 0.7391, 0.3205], ["O", 0.2453, 0.3773, 0.4317], ["O", 0.1366, 0.6927, 0.5477], ["O", 0.8267, 0.1672, 0.5999], ["B", 0.4176, 0.7503, 0.5531], ["O", 0.1538, 0.3065, 0.9779], ["Al", 0.1085, 0.6641, 0.409], ["O", 0.9248, 0.5867, 0.1712], ["B", 0.5336, 0.3626, 0.5135], ["B", 0.457, 0.5526, 0.5281], ["O", 0.1771, 0.306, 0.6566], ["O", 0.0335, 0.6767, 0.7082], ["O", 0.8253, 0.5148, 0.0223], ["O", 0.6882, 0.2727, 0.276], ["O", 0.9702, 0.8055, 0.5829], ["O", 0.6589, 0.9484, 0.4245], ["O", 0.177, 0.6975, 0.9471], ["O", 0.3039, 0.3246, 0.8108], ["O", 0.9993, 0.2943, 0.2754], ["O", 0.1941, 0.9139, 0.8707], ["O", 0.9755, 0.732, 0.3991], ["O", 0.4124, 0.8348, 0.627], ["O", 0.0467, 0.4994, 0.6332], ["B", 0.6396, 0.9724, 0.5332], ["B", 0.971, 0.6736, 0.1401], ["O", 0.4374, 0.3402, 0.4614], ["B", 0.0094, 0.5706, 0.7104], ["B", 0.75, 0.5352, 0.2948], ["B", 0.2553, 0.2618, 0.7198], ["O", 0.7863, 0.4813, 0.2052], ["O", 0.3849, 0.6251, 0.2408], ["O", 0.8136, 0.4393, 0.8495], ["B", 0.2967, 0.0765, 0.6406], ["B", 0.584, 0.519, 0.3632], ["O", 0.1937, 0.7998, 0.1429], ["O", 0.3436, 0.8294, 0.0404], ["O", 0.6544, 0.4528, 0.9542], ["O", 0.5726, 0.727, 0.7897], ["O", 0.826, 0.8435, 0.7225], ["O", 0.1172, 0.5267, 0.3817], ["O", 0.71, 0.7004, 0.1441], ["O", 0.3089, 0.1627, 0.7137], ["O", 0.9426, 0.5487, 0.7897], ["Al", 0.0194, 0.2224, 0.1517], ["B", 0.3436, 0.4136, 0.4606], ["O", 0.3166, 0.2898, 0.0724], ["O", 0.0099, 0.3973, 0.8826], ["B", 0.6361, 0.7442, 0.0696], ["O", 0.7427, 0.6423, 0.3205], ["B", 0.8437, 0.529, 0.1281], ["O", 0.022, 0.1424, 0.5714], ["B", 0.9721, 0.3239, 0.3747], ["B", 0.0569, 0.72, 0.6153], ["B", 0.9209, 0.46, 0.8408], ["Al", 0.2615, 0.7967, 0.8997], ["O", 0.478, 0.3414, 0.7326], ["O", 0.9507, 0.9196, 0.0804], ["O", 0.6612, 0.7425, 0.9646], ["O", 0.4616, 0.5221, 0.089], ["O", 0.3584, 0.844, 0.2359], ["Al", 0.7349, 0.3338, 0.4008], ["O", 0.7297, 0.8281, 0.288], ["B", 0.1509, 0.7459, 0.2201], ["O", 0.8898, 0.9852, 0.6169], ["B", 0.9212, 0.7905, 0.4746], ["B", 0.4157, 0.3433, 0.82], ["B", 0.4581, 0.8217, 0.0263]]}, "run_times": ["r²SCAN and HSE06 on the channel's crystal in our DFT code (8 atoms): 26 s on 16 vCPUs (Intel Xeon).", "melt, quench and vibrations of the glass with PET-MAD, 6 runs (125 atoms): 2,141 to 2,921 s each on 4 vCPUs (AMD EPYC).", "r²SCAN relaxation of the glass in our DFT code, 6 runs (125 atoms): 354 to 1,582 s each on 16 vCPUs (AMD EPYC, Intel Xeon).", "levels of the glass in our DFT code, once with HSE06 and twice with dielectric-dependent PBE0, 6 runs (125 atoms): 179 to 398 s each on 16 vCPUs (AMD EPYC, Intel Xeon).", "melt and quench of the insulator on the channel with PET-MAD, 10 runs (254 atoms): 858 to 1,445 s each on 16 vCPUs (AMD EPYC, Intel Xeon).", "r²SCAN relaxation of the stack in our DFT code, 10 runs (254 atoms): 155 to 271 s each on 16 vCPUs (AMD EPYC, Intel Xeon)."]}